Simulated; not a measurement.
{"formula": "MgCrN2", "space_group": "Pna2_1", "property": "magnetic ground state among collinear orders", "method": {"name": "r²SCAN", "program": "dft", "known_error": "On metals of V to Ni other than oxides and halides in our tests, it told rightly whether a magnet has a net moment or is an antiferromagnet in 82 of 96, made strong magnets' net moments 14% too large on average, and gave moments to 13 of 22 that have no magnetic order. Its competing phases and elements may have used any of our builds. Put on one zero, their energies agreed within 0.13 meV per atom in nine of ten, but about one magnetic run in fifty ended in another state."}, "notes": ["The moments are spins alone, and a site's is that within a sphere whose radius is about 0.4 of its atom's shortest bond.", "A label such as N1 counts that element's sites, in the structure's order.", "The polarisation is averaged over about 0.1 eV.", "r²SCAN can give a metal moments that are too large, or that the real one lacks, and can choose the wrong order."], "caution": "Some of these results are doubtful; see the notes after them.", "values": {"magnetic_order": "ferromagnetic", "kind_of_order_is_decided_in_this_method": true, "net_moment_μB_per_formula_unit": 2.0, "magnetisation_T": 0.5, "site_moments_μB": {"Cr": 1.69, "N1": -0.07, "N2": -0.08}, "spin_polarisation_at_fermi_level_percent": 100, "whole_band_gap_of_the_insulating_spin_eV": 2.84, "list_of_orders": [{"order": "parallel spins", "energy_meV_per_magnetic_atom": 0}, {"order": "spins opposed in none of the Cr–Cr pairs at 3.15 Å and half at 3.23 Å", "energy_meV_per_magnetic_atom": 50}, {"order": "spins opposed in 1/4 of the Cr–Cr pairs at 3.15 Å and 1/4 at 3.23 Å", "energy_meV_per_magnetic_atom": 51}, {"order": "spins opposed in half of the Cr–Cr pairs at 3.15 Å and none at 3.23 Å", "energy_meV_per_magnetic_atom": 55}, {"order": "spins opposed in all of the Cr–Cr pairs at 3.15 Å and none at 3.23 Å", "energy_meV_per_magnetic_atom": 88}]}, "structure": {"cell": {"a": 5.621, "b": 6.552, "c": 5.062}, "sites": [["Mg", "4a", 0.09, 0.1222, 0], ["Cr", "4a", 0.0739, 0.6278, 0.0091], ["N", "4a", 0.0604, 0.6056, 0.3745], ["N", "4a", 0.1039, 0.1443, 0.4183]], "relaxed_in": "r²SCAN", "starting_structure": "a calculated one from the Materials Project"}, "ground_state": {"method": "r²SCAN", "program": "dft", "energy_above_hull_meV_per_atom": 55}, "notes_on_the_results": {"notes": ["By their coarse meshes of k-points, the list's energies can be several meV off.", "Another structure of this formula, one built by analogy with a form of MgMnN₂, in space group C2/m, lies 21 meV per atom below the crystal.", "This is the lowest state found from 19 collinear starts. The list's distances and energies, per Cr, are from rougher runs with fewer k-points, on the structure relaxed from parallel spins. With the two compared states relaxed and with the full k-points, the best other state lies 47 meV per Cr higher. The list leaves out further states, from +88 up.", "It is a half-metal, with its gap in the minority spin.", "The ground state's bands, in r²SCAN, touch or overlap only slightly, and that functional can close a real gap."]}}